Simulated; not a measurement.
{"formula": "Ta3S2", "space_group": "Aem2", "property": "Seebeck coefficient against doping and temperature", "of": {"carriers": "holes"}, "method": {"name": "Boltzmann equation at a constant relaxation time, on r²SCAN's bands with spin–orbit coupling", "program": "The DFT code and BoltzTraP2 26.3.1", "known_error": "In our tests on six undoped semimetals at 300 K, it had the wrong sign in four, and missed the measured coefficients by 9 to 177 μV/K. In later tests with the DFT code on ScAs and WSi₂, whose bands overlap by over 1 eV, it had the right signs, and missed their small coefficients by up to 7 μV/K. Our only test on a doped crystal whose bands overlap by over 0.1 eV in r²SCAN was Cu₃SbSe₄, which is really a semiconductor, and there it missed measured coefficients by up to 340 μV/K. Our checks add no k-points between the lines that a note describes, so a value can occasionally be off by several times what they show, above all where many bands cross near an edge, as in a supercell."}, "notes": ["Each mass is that of one parabolic band with as many holes and the same conductivity or Seebeck coefficient. Those are of the holes alone, and count the undoped crystal's own among them.", "The values without an axis are for grains of all orientations side by side.", "While one sign of carrier conducts, the coefficient depends on how the relaxation time changes with energy, and not on its length. The second set of values has scattering in proportion to the density of states, which in doped crystals missed measurements by more, nearly always falling short, and sometimes had the wrong sign. Among undoped semimetals it had the measured sign in CoSi, NbP, NbAs, TaAs and ScAs, but on r²SCAN's bands not in Fe₂VAl.", "Doping only moves the Fermi level in the static crystal's bands, which is crude at 10²¹ per cm³. Phonon drag and polarons are left out, and whether the crystal can be so doped or so heated isn't calculated."], "caution": "Some of these results are doubtful; see the notes after them.", "values": {"net_doping_per_cm3": [1e+18, 1e+19, 1e+20, 1e+21], "seebeck_coefficient_microvolt_per_K": {"300 K": [6, 11, 50, 29], "600 K": [8, 11, 36, 63], "900 K": [14, 16, 31, 81]}, "seebeck_coefficient_with_scattering_by_density_of_states_microvolt_per_K": {"300 K": [-21, -19, 7, 6], "600 K": [-22, -21, -7, 23], "900 K": [-12, -12, -6, 24]}, "seebeck_coefficient_by_axis_microvolt_per_K": {"a": {"300 K": [-25, -22, 10, 8], "600 K": [-27, -26, -9, 29], "900 K": [-23, -22, -14, 34]}, "b": {"300 K": [42, 45, 58, 30], "600 K": [48, 50, 63, 69], "900 K": [42, 43, 58, 95]}, "c": {"300 K": [34, 41, 84, 38], "600 K": [33, 37, 67, 75], "900 K": [36, 38, 57, 97]}}, "conductivity_over_relaxation_time_1e18_per_ohm_m_s": {"300 K": [5.8, 5.8, 6.5, 22], "600 K": [9.0, 9.0, 9.4, 21], "900 K": [12, 12, 12, 21]}, "conductivity_over_relaxation_time_by_axis_1e18_per_ohm_m_s": {"a": {"300 K": [8.5, 8.5, 8.3, 18], "600 K": [12, 12, 11, 16], "900 K": [14, 14, 14, 16]}, "b": {"300 K": [1.8, 1.8, 2.2, 5.6], "600 K": [2.3, 2.3, 2.6, 5.8], "900 K": [3.0, 3.0, 3.2, 6.0]}, "c": {"300 K": [7.1, 7.1, 9.0, 43], "600 K": [13, 13, 14, 42], "900 K": [19, 19, 20, 41]}}, "undoped_seebeck_coefficient_microvolt_per_K": {"300 K": 5, "600 K": 8, "900 K": 14}, "undoped_seebeck_coefficient_with_scattering_by_density_of_states_microvolt_per_K": {"300 K": -22, "600 K": -22, "900 K": -12}, "undoped_seebeck_coefficient_by_axis_microvolt_per_K": {"a": {"300 K": -25, "600 K": -27, "900 K": -23}, "b": {"300 K": 42, "600 K": 48, "900 K": 41}, "c": {"300 K": 34, "600 K": 33, "900 K": 36}}, "undoped_conductivity_over_relaxation_time_1e18_per_ohm_m_s": {"300 K": 5.8, "600 K": 9.0, "900 K": 12}, "undoped_conductivity_over_relaxation_time_by_axis_1e18_per_ohm_m_s": {"a": {"300 K": 8.6, "600 K": 12, "900 K": 14}, "b": {"300 K": 1.8, "600 K": 2.3, "900 K": 3.0}, "c": {"300 K": 7.0, "600 K": 13, "900 K": 19}}, "undoped_carriers_of_each_sign_per_cm3": {"300 K": 6.4e+19, "600 K": 1.4e+20, "900 K": 2.4e+20}, "fermi_level_below_the_valence_band_top_eV": {"300 K": [0.06, 0.06, 0.09, 0.25], "600 K": [0.05, 0.06, 0.08, 0.24], "900 K": [0.05, 0.05, 0.07, 0.23]}, "conductivity_mass_in_electron_masses": {"300 K": [0.66, 0.67, 0.76, 1.3], "600 K": [0.92, 0.93, 0.96, 1.3], "900 K": [1.1, 1.1, 1.2, 1.5]}, "seebeck_mass_in_electron_masses": {"300 K": [1.2, 1.2, 1.3, 0.98], "600 K": [1.2, 1.3, 1.3, 1.2], "900 K": [1.2, 1.2, 1.2, 1.2]}, "highest_power_factor_over_relaxation_time_1e10_W_per_m_K2_s": {"300 K": 4.8, "600 K": 8.7, "900 K": 14}, "doping_at_that_power_factor_per_cm3": {"300 K": 3e+20, "600 K": 7e+20, "900 K": 1e+21}, "seebeck_coefficient_at_that_power_factor_microvolt_per_K": {"300 K": 67, "600 K": 70, "900 K": 81}, "overlap_of_these_bands_eV": 0.1}, "structure": {"cell": {"a": 7.497, "b": 17.327, "c": 5.645}, "sites": [["Ta", "4c", 0.0055, 0.25, 0], ["Ta", "4c", 0.3423, 0.25, 0.2669], ["Ta", "8d", 0.1045, 0.1082, 0.2517], ["Ta", "8d", 0.2802, 0.1669, 0.7445], ["S", "8d", 0.1717, 0.0412, 0.8773], ["S", "8d", 0.4155, 0.1172, 0.3749]], "relaxed_in": "r²SCAN", "starting_structure": "a measured one from the Crystallography Open Database"}, "ground_state": {"method": "r²SCAN", "program": "dft", "energy_above_hull_meV_per_atom": 0, "magnetic_order": "none"}, "notes_on_the_results": {"notes": ["The undoped crystal's own electrons and holes change the coefficient by 10 μV/K or more up to 10²⁰ per cm³ at 300 K, up to 10²⁰ at 600 K and up to 10²¹ at 900 K, and the second set's often at heavier doping and lower temperature too. Those values hang on the overlap, and on giving electrons and holes the same relaxation time. r²SCAN can close a real gap.", "The bands have an overlap of 0.10 eV, against an overlap of 0.05 eV without spin–orbit coupling. A narrow gap or an overlap can change much with the method, and these results with it.", "Within 0.3 eV of their top, the valence bands have maxima at a point near k = (0.25, 0, 0) (2 valleys, with one spin), at a point near k = (0.21, 0.33, 0) (4 valleys, with one spin, 0.12 eV lower), at a point near k = (0, 0.33, 0) (2 valleys, with one spin, 0.27 eV lower) and at a point near k = (0.17, 0, 0) (2 valleys, with one spin, 0.29 eV lower). Here k is in the reciprocal axes of the conventional cell. Valleys with a barrier of under 15 meV between them count as one. Where the coupling parts the spins, a valley that is named for a point may lie beside it. Where two bands cross, the interpolation can make the crossing look like a valley.", "The sums count the calculated bands' states within 1.2 eV of the band edges, with BoltzTraP2's limit on the Fermi function's argument (fd._FD_XMAX) set to 60. For the second set, our script finds the mean squared velocity at each energy in bins of 0.005 meV, on up to eight randomly shifted k-meshes.", "BoltzTraP2 interpolated the bands from 596 k-points that symmetry leaves distinct, and misses further points near the edges by about 1 meV. The crystal's lattice planes lie up to 8.7 Å apart, so each k-point near a band edge was put on a line of 16 across the zone, at right angles to those planes. As a check, the sums were repeated with lines of half as many, and with a Fourier series that is smoother from one line to the next, and on a coarser mesh of the interpolated bands, each time with other random shifts. That changes the given tables of Seebeck coefficients and conductivities by 4% or less, with a coefficient's size taken as at least 86 μV/K and at most 500.", "If the real crystal has a gap, even HSE06 may leave it too narrow or closed, since the structure was relaxed without one, which can move the bonds that set it.", "The undoped values hang on the overlap, and the coefficient above all on the assumption that electrons and holes have the same relaxation time. At 300, 600 and 900 K the two sets disagree even in its sign, so the bands alone don't settle it.", "The highest power factor is sought among the dopings of 10¹⁷ to 10²¹ per cm³ that give the coefficient the carriers' own sign, and leave the Fermi level within 0.5 eV of the overlap. At 900 K it is still rising at one of those limits. At 300, 600 and 900 K its coefficient is under 100 μV/K in size, so the carriers' own conduction of heat would leave a poor thermoelectric.", "The remaining notes are on the crystal's structure and ground state.", "The ground state's bands, in r²SCAN, touch or overlap only slightly, and that functional can close a real gap."]}, "run_times": {"this_property": ["r²SCAN+SOC single point with band energies, 6 runs (20 atoms, 144 k-points): from 84 s (bands at 28 k-points) to 7.0 min (bands at 159 k-points) on 16 vCPUs, summing to 21 min.", "BoltzTraP2, band interpolation and Boltzmann transport, 4 runs (20 atoms, 30 bands): from 33 s to 76 s (both of those: 596 irreducible k-points) on 4 vCPUs (AMD EPYC), summing to 3.4 min.", "BoltzTraP2, band interpolation and search for valleys (20 atoms, 30 bands, 284 irreducible k-points): 11 s on 4 vCPUs (AMD EPYC).", "Together these used 6.0 vCPU-hours."]}}